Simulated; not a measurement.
{"material": "amorphous Si₇₉Ba₂₁ oxynitride with 61% N", "family": "silicate glasses and oxynitrides", "design": {"base": "Si", "second": "Ba", "second_percent": 21, "third": null, "third_percent": 0, "fourth": null, "fourth_percent": 0, "nitrogen": 61}, "nominal_atomic_percent": {"Ba": 8.85, "N": 35.28, "O": 22.56, "Si": 33.31}, "method": "One cell of this glass, which learned potentials quenched from the melt and DFT then relaxed. One cell's values scatter about the glass's. Springs kept the hot anions from pairing. So fast a quench leaves more disorder than a real glass has, and the composition may really crystallise or unmix. VASP then calculated the cells in r²SCAN+rVV10 at one k-point, without spin. A cell counts as relaxed if no force is over 0.15 eV/Å. A learned potential proposes how the ions follow a strain or a field, and directions in which it slides are pinned. That can leave one cell's modulus a fifth too high. The moduli are Voigt's averages, an upper bound. Neighbours are counted within 1.32 times the cation's usual distance to its three nearest anions, and their means are over the cations. The mean bond length averages each kind of bond's median. The formation energy is from the elements' crystals and molecules, whose runs had their own cutoff and k-meshes, with no correction. The electrons' responses are plain r²SCAN's. The spectrum is of independent electrons on a finer mesh, with the empty bands raised by HSE06's shift. Tauc's line is fitted where α is 30,000 to 200,000 per cm, and no gap is given where it ends well below the cells' lowest transitions. The index is at 633 nm, from ε∞ in a finite field, with that spectrum's dispersion.", "check_against_measurements": {"summary": "Against measurements on dense films and bulk glasses of oxides and oxynitrides, this method's mean error, and its root-mean-square error in a change, were: density 1% low and 5% (45 cases); Young's modulus 18% low and 21% (29 cases); index 1% high and 3% (34 cases); dielectric constant κ 3% low and 37% (76 cases); Tauc gap 13% low and 23% (31 cases, and 1 with no value). Over amorphous materials of all sorts, they were 1% high and 2% for 50 bond lengths, and 1% high and 13% for 53 coordination numbers. No formation energy or thermal conductivity was compared.", "properties": {"density": {"bar": "met", "least_change_taken_as_resolved": "12%"}, "Young's modulus": {"bar": "missed, with an error in a change of 21% (23% among films), against a bar of 11% and 64% for predicting no change", "least_change_taken_as_resolved": "26%"}, "refractive index": {"bar": "missed, with an error in a change of 4.1% among films, against a bar of 3.5% and 19% for predicting no change", "least_change_taken_as_resolved": "7%"}, "dielectric constant κ": {"bar": "missed, with an error in a change of 37% (45% among films), against a bar of 15% and 90% for predicting no change", "least_change_taken_as_resolved": "45%"}, "Tauc gap": {"bar": "missed, with an error in a change of 23%, against a bar of 9% and 39% for predicting no change", "least_change_taken_as_resolved": "26%"}, "mean bond length": {"bar": "missed, with an error in a change of 2.7% among films, against a bar of 2% and 22% for predicting no change", "least_change_taken_as_resolved": "4%"}, "mean coordination number": {"bar": "missed, with an error in a change of 13% (15% among films), against a bar of 10% and 69% for predicting no change", "least_change_taken_as_resolved": "17%"}}}, "atoms_in_the_cell": {"Ba": 9, "N": 36, "O": 23, "Si": 34}, "density_g_per_cm3": 3.617, "youngs_modulus_gpa": 124.887, "mean_coordination": 4.605, "mean_bond_length_angstrom": 2.061, "formation_energy_ev_per_atom": -1.843, "static_dielectric_constant": 8.621, "refractive_index": 1.893, "tauc_gap_ev": 3.988, "bulk_modulus_gpa": 82.583, "shear_modulus_gpa": 50.036, "electronic_dielectric_constant": 3.474, "hse06_gap_between_levels_at_gamma_ev": 3.449, "failures": [], "structure_from_the_learned_potential": {"cubic_cell_side_angstrom": 11.281, "positions_angstrom": {"Ba": [[10.294, 11.156, 5.426], [7.422, 5.806, 5.096], [6.382, 6.907, 1.704], [2.715, 8.215, 2.459], [1.417, 0.485, 0.661], [4.007, 3.277, 7.222], [4.026, 3.623, 0.552], [6.325, 5.336, 9.011], [11.043, 4.292, 6.146]], "N": [[3.424, 0.826, 7.231], [9.796, 6.962, 5.628], [10.318, 0.719, 7.956], [6.251, 2.746, 5.587], [3.861, 6.645, 4.192], [10.247, 4.053, 3.343], [5.807, 10.633, 10.31], [4.321, 0.576, 1.252], [5.684, 7.588, 6.284], [8.37, 2.09, 9.62], [3.783, 0.213, 4.165], [3.133, 6.244, 6.589], [8.789, 5.803, 1.422], [7.665, 0.84, 7.209], [8.837, 4.936, 10.0], [10.645, 1.28, 10.789], [4.372, 8.218, 0.063], [2.032, 4.56, 3.868], [2.326, 7.694, 9.157], [2.473, 10.601, 9.566], [8.844, 3.096, 0.94], [4.028, 1.625, 9.93], [7.972, 0.51, 0.661], [10.774, 3.357, 8.83], [1.693, 2.532, 2.449], [5.892, 7.838, 9.156], [4.472, 2.723, 3.264], [8.656, 10.5, 9.632], [0.519, 8.952, 4.636], [1.537, 1.978, 8.994], [3.38, 9.037, 5.446], [0.343, 5.059, 1.58], [7.342, 3.722, 3.246], [2.51, 6.397, 0.508], [2.443, 2.454, 5.329], [8.279, 3.673, 7.398]], "O": [[6.595, 4.696, 0.195], [7.603, 7.852, 3.677], [7.808, 10.135, 5.25], [1.711, 4.826, 8.209], [10.249, 6.285, 8.16], [7.926, 10.291, 2.783], [7.873, 7.066, 7.521], [0.025, 6.205, 10.519], [1.576, 4.105, 10.708], [0.096, 9.391, 9.656], [5.584, 9.508, 3.783], [1.576, 11.101, 5.515], [6.341, 1.124, 3.101], [7.102, 8.969, 0.156], [8.931, 1.498, 3.07], [10.622, 6.988, 3.111], [7.094, 9.589, 7.651], [1.335, 9.233, 7.297], [1.005, 6.433, 5.102], [5.477, 10.831, 6.028], [3.783, 5.803, 9.429], [9.766, 8.895, 7.668], [9.292, 7.813, 10.014]], "Si": [[8.776, 0.661, 8.622], [4.548, 10.158, 4.888], [9.799, 9.217, 9.288], [1.125, 3.639, 9.22], [4.653, 0.433, 10.895], [8.231, 4.614, 0.371], [5.645, 8.854, 10.443], [11.051, 7.447, 4.637], [7.232, 9.344, 3.915], [0.745, 3.919, 2.765], [7.407, 2.447, 6.706], [7.797, 0.543, 2.348], [9.08, 3.539, 8.938], [3.325, 7.166, 10.529], [6.962, 10.7, 6.545], [4.151, 7.437, 5.709], [2.657, 6.255, 8.239], [9.898, 6.308, 9.771], [2.902, 0.8, 8.831], [1.618, 9.294, 8.919], [6.146, 2.781, 3.893], [9.463, 7.364, 7.171], [9.067, 1.727, 11.197], [2.518, 5.859, 4.853], [1.14, 5.527, 0.2], [7.458, 10.499, 10.893], [2.823, 0.876, 5.686], [10.18, 5.637, 2.303], [6.508, 8.077, 7.642], [11.124, 1.578, 9.159], [4.572, 0.997, 2.838], [1.698, 9.459, 5.729], [8.846, 3.173, 2.688], [2.742, 2.981, 3.769]]}}, "structure_relaxed_by_dft": {"cubic_cell_side_angstrom": 11.204, "positions_angstrom": {"Ba": [[10.181, 11.175, 5.32], [7.391, 5.733, 5.094], [6.186, 6.699, 1.819], [2.703, 8.195, 2.43], [1.155, 0.327, 0.962], [4.054, 3.227, 7.219], [4.106, 3.476, 0.445], [6.291, 5.262, 8.892], [11.011, 4.342, 6.127]], "N": [[3.407, 0.738, 7.173], [9.74, 6.918, 5.564], [10.265, 0.695, 7.886], [6.168, 2.713, 5.489], [3.899, 6.561, 4.156], [10.06, 4.092, 3.363], [5.704, 10.475, 10.291], [4.02, 0.445, 1.17], [5.68, 7.525, 6.261], [8.317, 2.105, 9.518], [3.701, 0.197, 4.106], [3.13, 6.201, 6.555], [8.697, 5.826, 1.384], [7.633, 0.841, 7.1], [8.801, 4.952, 9.889], [10.585, 1.288, 10.724], [4.402, 8.06, 0.156], [1.952, 4.532, 3.836], [2.386, 7.652, 9.165], [2.743, 10.569, 9.708], [8.764, 3.114, 0.914], [4.101, 1.623, 9.783], [7.904, 0.521, 0.634], [10.718, 3.336, 8.752], [1.464, 2.407, 2.588], [5.868, 7.718, 9.132], [4.327, 2.67, 3.155], [8.613, 10.45, 9.569], [0.461, 8.981, 4.672], [1.541, 1.944, 8.898], [3.35, 8.962, 5.387], [0.275, 4.966, 1.561], [7.146, 3.748, 3.133], [2.528, 6.277, 0.577], [2.481, 2.488, 5.351], [8.252, 3.673, 7.268]], "O": [[6.541, 4.685, 0.119], [7.577, 7.754, 3.614], [7.773, 9.97, 5.24], [1.724, 4.795, 8.164], [10.263, 6.279, 8.084], [7.895, 10.246, 2.785], [7.88, 7.071, 7.497], [0.1, 6.132, 10.434], [1.605, 4.008, 10.662], [0.226, 9.485, 9.642], [5.548, 9.413, 3.715], [1.519, 11.086, 5.472], [6.197, 1.098, 2.972], [7.114, 8.873, 0.184], [8.777, 1.542, 3.066], [10.606, 7.01, 3.036], [6.992, 9.564, 7.653], [1.501, 9.321, 7.356], [1.054, 6.494, 5.039], [5.453, 10.786, 5.911], [3.774, 5.704, 9.4], [9.814, 8.886, 7.609], [9.383, 7.83, 9.965]], "Si": [[8.712, 0.667, 8.533], [4.505, 10.087, 4.807], [9.835, 9.244, 9.229], [1.137, 3.6, 9.161], [4.301, 0.177, 10.67], [8.177, 4.636, 0.322], [5.654, 8.718, 10.44], [10.982, 7.452, 4.585], [7.199, 9.243, 3.866], [0.613, 3.868, 2.794], [7.381, 2.442, 6.564], [7.687, 0.554, 2.307], [9.032, 3.547, 8.833], [3.354, 7.035, 10.526], [6.909, 10.618, 6.486], [4.151, 7.38, 5.674], [2.67, 6.214, 8.207], [9.894, 6.299, 9.697], [2.927, 0.861, 8.76], [1.771, 9.276, 8.972], [5.99, 2.757, 3.794], [9.457, 7.362, 7.112], [8.995, 1.739, 11.105], [2.519, 5.817, 4.795], [1.156, 5.421, 0.235], [7.372, 10.419, 10.811], [2.799, 0.888, 5.64], [10.075, 5.651, 2.276], [6.48, 8.028, 7.632], [11.058, 1.559, 9.091], [4.4, 0.936, 2.709], [1.692, 9.454, 5.736], [8.683, 3.214, 2.653], [2.644, 2.949, 3.754]]}}, "run_times": ["melt and quench on the learned potential PET-MAD-S 1.6 (with VASP's single points, to correct its pressure), 6 runs (102 atoms): 3,739 to 6,638 s each on 4 vCPUs (AMD EPYC, Intel Xeon).", "r²SCAN+rVV10 relaxation in VASP, 6 runs (102 atoms): 322 to 3,564 s each on 16 vCPUs (AMD EPYC).", "r²SCAN response to a field in VASP, 4 runs (102 atoms): 1,332 to 1,877 s each on 16 vCPUs (AMD EPYC).", "r²SCAN+rVV10 force constants in VASP, 4 runs (102 atoms): 501 to 734 s each on 16 vCPUs (AMD EPYC).", "r²SCAN+rVV10 elastic constants in VASP, 6 runs (102 atoms): 734 to 1,350 s each on 16 vCPUs (AMD EPYC, Intel Xeon).", "HSE06 levels in VASP, 4 runs (102 atoms): 183 to 223 s each on 16 vCPUs (AMD EPYC).", "r²SCAN optical spectrum in VASP, 4 runs (102 atoms): 653 to 937 s each on 16 vCPUs (AMD EPYC)."]}